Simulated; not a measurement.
{"fragment": "HN(CH3)2", "formula": "C2H7N", "face": "C49-TiSi₂(021)", "about": "Part of a network of reactions for the thermal atomic layer deposition of TiSi2 on itself. The slab was cut from the crystal at rev-vdW-DF2's lattice (a = 3.537, b = 13.585, c = 3.572 Å), and is 8.6 Å thick, with its lowest 56% of atoms held and Si outermost. In rev-vdW-DF2 it had the lowest surface energy, by only 0.1%, of 34 endings of 9 low-index faces that aren't polar, each in its smallest cell, at chemical potentials midway between those of the film's equilibria with its two neighbouring solids. In rev-vdW-DF2's tests of this slab with Cl, CO and an adatom, a finer k-mesh than the energies' moved an energy of adsorption by up to 0.010 eV (0.7%), a wider cell (where the site was the same) by 0.01 eV (0.8%), and more held layers by 0.04 eV (3.3%), where the percentages are of those energies' mean size. By rev-vdW-DF2's static energies this ending would take up more Si even at the film's Si-poor limit, so a lone fragment here binds to a face that would probably be partly covered. The solid TiSi2 of a cycle's reactions is the usual form, against which this one's static energy is -0.015 eV an atom in rev-vdW-DF2. The film is taken to be this form of the crystal, though it may grow in another, or be amorphous.", "method": "Plane-wave PAW DFT. rev-vdW-DF2 made the structures and vibrations, from starts that learned potentials proposed, and r²SCAN+rVV10, optB88-vdW and RPBE are single points on those structures. optB88-vdW is close kin to rev-vdW-DF2, so their agreement shows little, and RPBE has no dispersion, so it binds large fragments too weakly. A star marks what is adsorbed. Each fragment is alone in its cell on a clean face, where a film that grows is crowded and rough. Energies are electronic, with no zero-point energy unless they say so. The slab is Ti30Si60, with its lowest 50 atoms held, in a cell of 1.36 nm² by 25 Å, with a dipole correction. Its k-mesh is 2×2 shifted for structures and 3×3 for energies, which are extrapolated from a Gaussian smearing of 0.2 eV. Each energy had a search for lower electronic states. rev-vdW-DF2's also tested for a magnet, and the other methods have spin only where it found one. Free molecules and solids were relaxed in rev-vdW-DF2 too, in cells and meshes of their own, and each method has one cutoff for them and the slab. Atoms count as bonded within 1.22 times the sum of their covalent radii plus 0.1 Å, and hollows of different stacking aren't told apart. Wavenumbers are with the slab held still, so by the reduced mass the stretch of a bond to one of its atoms is too low, by up to about half where that atom is much the lighter.", "search": "The learned potential PET-MAD relaxed 112 starts, which were made by docking it at random sites. It then tried 64 changes to the lowest. Another learned potential relaxed 144 more starts. DFT relaxed 5 of the proposed structures.", "known_errors": ["Against 9 binding energies of H, O and small molecules on Ru, Rh and Ir, derived from measurements, the mean absolute error was 0.33 eV (29% of the mean size) in rev-vdW-DF2, 0.49 (43%) in r²SCAN+rVV10, 0.33 (29%) in optB88-vdW and 0.29 (25%) in RPBE. In rev-vdW-DF2, all of them were too strong. RPBE's error is mostly that of NH₃ and two alkanes, which it binds too weakly or not at all. In rev-vdW-DF2, 7 differences between them of over 0.2 eV (0.61 on average) were 25% off, and 100% had the right sign. So rev-vdW-DF2 missed our pass mark (0.2 eV and 25%, with differences under 50% off and 85% right in sign). Trends between faces are barely tested. No measured case had a halogen, a precursor or a large ligand, or was on Mo or a compound.", "A random 75 early fragments were searched again, about three times as hard and from another seed. In rev-vdW-DF2 that found a state over 0.1 eV lower (3% of a mean formation energy) in 6 of them, by at most 0.8 eV. The larger ones among them had had about 50 to 65 starts on PET-MAD, where later ones have 112."], "adsorption_energy_eV": {"reaction": "HN(CH3)2(g) → HN(CH3)2*", "rev-vdW-DF2": -1.13, "r²SCAN+rVV10": -1.24, "optB88-vdW": -1.15, "RPBE": -0.46, "range": "0.78 eV, 78% of their mean size (0.11 eV without RPBE)", "signs": "agree"}, "formation_energy_eV": {"reaction": "2 CH4(g) + NH3(g) → HN(CH3)2* + 2 H2(g)", "rev-vdW-DF2": 0.76, "r²SCAN+rVV10": 0.87, "optB88-vdW": 0.73, "RPBE": 1.73, "range": "1.00 eV, 98% of their mean size (0.14 eV without RPBE)", "signs": "agree"}, "desorption": {"about": "Whole, by detailed balance with an ideal gas, assuming that every collision sticks with no barrier, on 15 sites a nm². It may react sooner. The adsorbate's atoms vibrate harmonically on a rigid slab, with imaginary modes and those under 50 cm⁻¹ raised to that, which understates the entropy of what is loosely bound.", "°C": [200, 300, 400], "rev-vdW-DF2_zero_point_change_on_adsorbing_eV": 0.08, "free_energy_of_adsorption_at_10_Pa_eV": {"rev-vdW-DF2": [0.17, 0.42, 0.67], "r²SCAN+rVV10": [0.06, 0.31, 0.56], "optB88-vdW": [0.15, 0.41, 0.65]}, "log10_rate_constant_per_s": {"rev-vdW-DF2": [5.9, 7.8, 9.0], "r²SCAN+rVV10": [4.7, 6.8, 8.2], "optB88-vdW": [5.7, 7.6, 8.9], "range": [1.2, 1.0, 0.8]}, "unbound_at_this_structure_or_too_weakly_bound_for_a_rate_in": ["RPBE"]}, "in_rev-vdW-DF2": {"bonded": "N to 1 Si", "bonds_to_the_slab_Å": {"N5–Si(s)": [2.06]}, "own_bonds_Å": {"C1–N5": 1.48, "N5–C7": 1.48}, "bader_charge_e": 0.01, "bader_charges_e": {"C1": 0.29, "N5": -1.14, "C7": 0.28}, "work_function_eV": {"clean": 4.95, "with_it": 3.96}, "largest_move_of_a_slab_atom_Å": 0.06, "wavenumbers_cm-1": "50 73 77 170 221 222 242 379 412 860 990 998 1032 1094 1188 1228 1379 1388 1413 1426 1440 1444 1451 2938 2942 3017 3021 3035 3037 3289", "poses_and_their_eV_above_it_on_the_structures_mesh": [["N to 1 Si", 0.0], ["N to 1 Si", 0.13], ["N to 1 Si", 0.17]], "structure_Å": "C1 0.00 0.00 2.65; H2 0.04 0.35 3.69; H3 0.09 -1.09 2.62; H4 0.82 0.44 2.08; N5 -1.29 0.39 2.04; H6 -1.34 1.42 1.98; C7 -2.45 -0.12 2.81; H8 -2.44 -1.22 2.77; H9 -2.39 0.22 3.85; H10 -3.38 0.24 2.34; Si(s) -1.48 -0.14 0.06"}, "run_times": ["a search for a fragment's poses with the learned potential PET-MAD (100 atoms): 372 s on 16 vCPUs (Intel Xeon).", "relaxations with a learned potential, and not DFT (100 atoms): 20 s on one shared H100.", "rev-vdW-DF2 relaxation of a slab, 6 runs (90 to 100 atoms): 52 to 159 s each on 16 vCPUs (AMD EPYC, Intel Xeon).", "rev-vdW-DF2 single point on a slab, with a search for lower electronic states, 3 runs (90 to 100 atoms): 31 to 468 s each on 16 vCPUs (AMD EPYC, Intel Xeon).", "r²SCAN+rVV10 single point on a slab, with a search for lower electronic states, 2 runs (90 to 100 atoms): 119 to 168 s each on 16 vCPUs (AMD EPYC).", "optB88-vdW single point on a slab, with a search for lower electronic states, 2 runs (90 to 100 atoms): 33 to 128 s each on 16 vCPUs (AMD EPYC, Intel Xeon).", "RPBE single point on a slab, with a search for lower electronic states, 2 runs (90 to 100 atoms): 44 to 46 s each on 16 vCPUs (AMD EPYC).", "rev-vdW-DF2 force constants of an adsorbate by finite differences in the DFT code, 2 runs (100 atoms): 500 to 1,259 s each on 16 vCPUs (AMD EPYC, Intel Xeon)."]}